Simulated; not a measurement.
{"formula": "SrLaMgTaO6", "space_group": "Pc", "property": "point defect", "of": {"defect": "Al on Mg's site"}, "method": {"name": "HSE06 supercell at one k-point, with the atoms held where r²SCAN left them after a search in PBEsol, and corrected for its size", "program": "VASP 6.6.1, with our DFT code for the band gap and the permittivities, and pydefect 0.10.1 for the correction"}, "notes": ["Charges from +1 to −1 were calculated, in a supercell of 80 atoms whose images lie 11.3 Å apart. There, at one mean-value k-point, away from Γ, VASP relaxed eleven defect structures with PBEsol, and then, with r²SCAN, the best at each charge that the defect held. A relaxation stops, often at its first step in the second functional, once it is predicted to gain under 4 meV more in the first or 8 meV in the second, and that gain is counted. One that runs out of steps may have up to 50 meV left. The size correction (after Kumagai and Oba) uses a static permittivity of 23 to 25 by axis.", "Only the nearest neighbours are listed, so longer bonds may be left out.", "In such a compound of Ta, HSE06's gap may be too wide as well as too narrow, and the levels' depths err with it.", "The remaining notes are on the crystal's structure and ground state.", "In a wide-gap oxide of Ti, V, Nb, Ta, Mo or W, the gap in r²SCAN is typically 0 to 15% below the measured edge of absorption, by our tests."], "caution": "Some of these results are doubtful; see the notes after them.", "values": {"host_band_gap_eV": 5.8, "stable_charges": [1, 0], "further_charges_may_be_stable": true, "transition_levels": [{"charges": "+1/0", "above_valence_band_eV": null, "below_conduction_band_eV": null}]}, "structure": {"cell": {"a": 5.629, "b": 5.666, "c": 9.751, "beta": 125.24}, "sites": [["Sr", "2a", 0, 0.2248, 0], ["La", "2a", 0.4856, 0.2854, 0.4982], ["Mg", "2a", 0.2448, 0.248, 0.7501], ["Ta", "2a", 0.7448, 0.247, 0.2497], ["O", "2a", 0.0004, 0.4804, 0.7882], ["O", "2a", 0.068, 0.0427, 0.2914], ["O", "2a", 0.4407, 0.4652, 0.2169], ["O", "2a", 0.5013, 0.0345, 0.7092], ["O", "2a", 0.5651, 0.2691, 0.0067], ["O", "2a", 0.9074, 0.2355, 0.4943]], "relaxed_in": "r²SCAN", "starting_structure": "a calculated one from the Materials Project"}, "ground_state": {"method": "r²SCAN", "program": "our DFT code", "energy_above_hull_meV_per_atom": 0, "magnetic_order": "none"}, "notes_on_the_results": {"notes": ["VASP then ran HSE06 on three of the defect's structures and on the perfect cell, with the atoms held. Those are the states that were stable in r²SCAN or might become so, and the hybrid hasn't tested any other charge. The valence-band top is the perfect cell's highest level, moved by r²SCAN's step from its k-point to the true top, and the gap of 5.8 eV is HSE06's by our DFT code. These values leave out spin–orbit coupling, which narrows the ground state's gap by 0.04 eV.", "As the Fermi level rises through the gap, the defect's charge goes from +1 to 0. (+1/0) isn't settled: at a charge of 0, the study in r²SCAN, with self-interaction taken out, traps its electron, and the hybrid binds it less than that study does, and by under 0.6 eV if at all, on a structure from that study. It isn't known whether the defect can turn negative.", "Counting from the valence-band top, the study from r²SCAN's energies, in the same gap, has (+1/0) at 4.95 eV. That study's energy at a charge of 0 isn't plain r²SCAN's, whose self-interaction tends to spread a carrier. The trapped electron's energy is taken from its orbital, as calculated in the same structure without that carrier.", "At a charge of +1, it has 6 O at 1.97 Å, where Mg had 6 O at 2.09 Å.", "With self-interaction taken out, the study in r²SCAN traps an electron 0.85 eV from the conduction-band bottom, at a charge of 0. Methods can differ by half an eV or more on such a carrier, even on one structure.", "Much of the conduction-band bottom lies on La, whose 4f levels r²SCAN misplaces, so the defect's levels are less sure than usual.", "These further numbers aren't settled. A state at a charge of 0 isn't counted, since a carrier is bound less than in r²SCAN with its self-interaction taken out. If it is counted, then by HSE06's own states, at +1 and 0, (+1/0) lies 0.51 eV below the conduction-band bottom.", "No starting structure put a second electron into the first one's distortion, so a state with two may lie lower than any here, which would deepen its level or add one."], "on_the_method": {"known_error": "Twenty donors' levels were 0.13 eV from measured ones on average, but the eight deeper than 0.1 eV were 0.3 off and the worst 1.2."}}, "run_times": {"this_property": ["Our DFT code, r²SCAN single point (20 atoms, 36 k-points): 13 s on 4 vCPUs (Intel Xeon).", "Our DFT code, HSE06 single point with band energies (20 atoms, 24 k-points, bands at 2 k-points): 91 s on 16 vCPUs (AMD EPYC).", "Our DFT code, r²SCAN single point with band energies (20 atoms, 80 k-points, bands at 4 k-points): 25 s on 4 vCPUs (Intel Xeon).", "Our DFT code, r²SCAN DFPT Γ-point phonons, permittivity and Born charges with their ground state (20 atoms, 36 k-points, further k-points of its own for the field's response): 65 s on 16 vCPUs (AMD EPYC).", "pydefect, finite-size charge corrections, 18 runs: 2 to 3 s each on 4 vCPUs, summing to 40 s.", "Its runs, timed or not, include those on the perfect crystal, and the semilocal search for the defect's structures."]}}